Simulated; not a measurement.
{"formula": "Cu2FeIrO4", "space_group": "P-3m1", "property": "relaxed structure and formation energy", "method": {"name": "r²SCAN+U (U = 2.5 eV on Fe)", "program": "dft", "known_error": "On oxides and halides with a U in our tests, it missed measured formation enthalpies by 0.03 eV per atom and volumes by 1% on average. Its competing phases and elements may have used any of our builds. Put on one zero, their energies agreed within 0.13 meV per atom in nine of ten, but about one magnetic run in fifty ended in another state."}, "notes": ["A learned potential took the relaxation's first steps, and DFT finished it. No distortion of lower symmetry was looked for, except any that an order of spins or orbitals brings, so the crystal may be unstable against one.", "The values with spin–orbit coupling rest on a further run, with no atom moved and the spins started along c. All the others leave it out.", "The hull is built from a list of measured and predicted phases of these elements, in the same method. Most of those were relaxed by a learned potential and then loosely by DFT, which in a few left the potential's cell as it was.", "The energies of the metals with a U, and of O₂, F₂ and Cl₂, each have a shift that is fitted to measured formation enthalpies.", "A label such as O1 counts that element's sites, in the structure's order.", "The formation energy is relative to fcc Cu, Fe's fitted energy, fcc Ir and O₂'s fitted energy.", "Our list of phases has no other structure of this formula, so none was compared.", "r²SCAN binds monovalent Cu in oxides too weakly against divalent Cu and the metal, by about 0.1 eV for each Cu atom in our test against measurement. So it makes Cu₂O unstable against CuO and Cu, though the real one is stable.", "Its gap is called direct or indirect in the zone of the magnetic cell, which is 4 times as large as the crystal's primitive cell and folds its bands.", "In our tests on oxides, the gap in r²SCAN with a U missed measured ones by 0.5 eV on average, and was about as often too wide as too narrow.", "With spin–orbit coupling a gap in r²SCAN+U is usually too narrow, so it needn't be nearer the real one than the gap without.", "r²SCAN+U can choose the wrong magnetic order, or give one to a crystal that really has none."], "caution": "Some of these results are doubtful; see the notes after them.", "structure": {"cell": {"a": 3.12, "c": 11.278}, "sites": [["Cu", "2d", "1/3", "2/3", 0.2493], ["Fe", "1a", 0, 0, 0], ["Ir", "1b", 0, 0, 0.5], ["O", "2d", "1/3", "2/3", 0.0878], ["O", "2d", "1/3", "2/3", 0.4124]], "relaxed_in": "r²SCAN+U (U = 2.5 eV on Fe)", "before_relaxation": {"source": "a calculated one from the Open Quantum Materials Database", "space_group": "P-3m1", "cell": {"a": 3.08, "c": 11.429}, "sites": [["Cu", "2d", "1/3", "2/3", 0.2482], ["Fe", "1a", 0, 0, 0], ["Ir", "1b", 0, 0, 0.5], ["O", "2d", "1/3", "2/3", 0.0887], ["O", "2d", "1/3", "2/3", 0.4095]]}}, "values": {"formation_energy_eV_per_atom": -0.939, "energy_above_hull_meV_per_atom": 114, "band_gap_eV": 0.75, "gap_is_direct": false, "least_direct_gap_eV": 0.77, "density_g_per_cm3": 7.67, "volume_Å3_per_atom": 11.89, "magnetic_order": "antiferromagnetic", "kind_of_order_is_decided_in_this_method": true, "net_moment_μB_per_formula_unit": 0.0, "formation_energy_with_spin_orbit_eV_per_atom": -0.946, "band_gap_with_spin_orbit_eV": 0.61, "dimensions_of_bonding": 3, "is_polar": false, "nearest_neighbours_Å": {"Cu–O": 1.82, "Ir–O": 2.05, "Fe–O": 2.06}, "neighbours": {"Cu": "2 O at 1.82 and 1.84 Å (180° apart)", "Fe": "6 O at 2.06 Å [FeO₆ octahedron, angles 81 to 99°]", "Ir": "6 O at 2.05 Å [IrO₆ octahedron, angles 81 to 99°]", "O1": "1 Cu at 1.82 Å and 3 Fe at 2.06 Å", "O2": "1 Cu at 1.84 Å and 3 Ir at 2.05 Å"}, "shortest_distances_of_other_pairs_Å": {"Cu–Cu": 3.12, "Fe–Fe": 3.12, "Ir–Ir": 3.12, "Cu–Fe": 3.34, "Cu–Ir": 3.35}, "lowest_mixture_of_other_formulas": [{"formula": "CuO", "space_group": "C2/c", "share_of_atoms": 0.5, "formation_energy_eV_per_atom": -0.845, "structure_is_from": "the Materials Project"}, {"formula": "Fe2O3", "space_group": "R-3c", "share_of_atoms": 0.312, "formation_energy_eV_per_atom": -1.703, "structure_is_from": "the Materials Project"}, {"formula": "IrO2", "space_group": "P4_2/mnm", "share_of_atoms": 0.094, "formation_energy_eV_per_atom": -1.048, "structure_is_from": "the Materials Project"}, {"formula": "Ir", "share_of_atoms": 0.094}], "energy_above_that_mixture_meV_per_atom": 114}, "notes_on_the_results": {"notes": ["Through its 6 O, Fe shares edges with 6 Fe. Through its 6 O, Ir shares edges with 6 Ir. That count leaves out Cu.", "In its magnetic order, a distortion shifts atoms by up to 0.01 Å, which is averaged out in the structure that is given.", "Occupations of the d shells' natural orbitals, out of 1 for each spin, with U = 2.5 eV on Fe: Fe, majority 1.00 × 3, 0.99 × 2 and minority 0.28, 0.27, 0.09, 0.08, 0.07.", "Its band edges weren't searched for again with spin–orbit coupling, so its gap with that may be too wide."]}, "run_times": {"relaxation_and_ground_state": ["The learned potential PET-OMat, first guess at the structure, which DFT may not use (8 atoms): 12 s on 4 vCPUs (AMD EPYC).", "r²SCAN+U single point, 8 runs (spin-polarised): from 8 s (8 atoms, 144 k-points) to 18 s (8 atoms, 576 k-points) on 4 vCPUs (AMD EPYC), summing to 97 s.", "r²SCAN+U single point, 10 runs (spin-polarised): from 10 s (16 atoms, 144 k-points, light settings) to 62 s (32 atoms, 144 k-points, light settings) on 16 vCPUs (AMD EPYC), summing to 4.8 min.", "r²SCAN+U relaxation, 4 runs (spin-polarised): from 11 s (8 atoms, 225 k-points, 6 steps) to 39 s (32 atoms, 48 k-points, 5 steps) on 16 vCPUs (AMD EPYC), summing to 85 s.", "r²SCAN+U single point (8 atoms, 225 k-points, light settings): 14 s on 4 vCPUs (AMD EPYC).", "r²SCAN+U single point with band energies, 4 runs (32 atoms, spin-polarised): from 27 s (36 k-points, bands at 14 k-points) to 93 s (144 k-points, bands at 111 k-points) on 16 vCPUs (AMD EPYC), summing to 4.2 min.", "r²SCAN+U+SOC single point with band energies (32 atoms, 36 k-points, bands at 14 k-points): 66 s on 16 vCPUs (AMD EPYC).", "Together these used 3.2 vCPU-hours."]}}